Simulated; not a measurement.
{"formula": "Y5Tc2O12", "space_group": "C2/m", "property": "effective masses", "method": {"name": "r²SCAN without spin–orbit coupling or phonons, as the bare bands' conductivity masses, averaged over each edge's carriers at 300 K", "program": "The DFT code and BoltzTraP2 26.3.1"}, "notes": ["A carrier's mass is the harmonic mean over directions.", "The distance to the next band is the least at one k-point, among the states within 0.1 eV of the edge.", "The masses are averaged over magnetic domains.", "The moments are held in their order, which a real crystal may have lost at 300 K. Another order, even of nearly the same energy, can halve or double a heavy mass.", "The remaining notes are on the crystal's structure and ground state.", "r²SCAN can choose the wrong magnetic order, or give one to a crystal that really has none."], "caution": "Some of these results are doubtful; see the notes after them.", "values": {"electron_mass_mₑ": 21, "electron_masses_by_direction_mₑ": {"along b": 14, "at 3° from a": 21, "at 3° from the normal to the ab plane": 34}, "electron_density_of_states_mass_mₑ": 8.4, "effective_density_of_conduction_states_at_300_K_per_cm3": 6.1e+20, "distance_to_the_next_conduction_band_of_its_spin_eV": 0.94, "hole_mass_mₑ": 4.6, "hole_masses_by_direction_mₑ": {"at 2° from a": 2.2, "along b": 9.1, "at 2° from the normal to the ab plane": 12}, "hole_density_of_states_mass_mₑ": 5.6, "effective_density_of_valence_states_at_300_K_per_cm3": 3.3e+20, "distance_to_the_next_valence_band_of_its_spin_eV": 0.05}, "structure": {"cell": {"a": 12.355, "b": 5.666, "c": 7.435, "beta": 107.78}, "sites": [["Y", "2a", 0, 0, 0], ["Y", "4i", 0.304, 0, 0.1417], ["Y", "4i", 0.3133, 0, 0.6728], ["Tc", "4h", 0, 0.2212, 0.5], ["O", "4i", 0.0004, 0, 0.2984], ["O", "4i", 0.4989, 0, 0.3227], ["O", "8j", 0.1539, 0.2516, 0.0744], ["O", "8j", 0.164, 0.2521, 0.583]], "relaxed_in": "r²SCAN", "starting_structure": "a calculated one from the Open Quantum Materials Database"}, "ground_state": {"method": "r²SCAN", "program": "dft", "energy_above_hull_meV_per_atom": 0, "magnetic_order": "antiferromagnetic"}, "notes_on_the_results": {"notes": ["The gap of these bands, 0.16 eV, is well under HSE06's, 1.21, but HSE06 can overstate the gaps of such compounds, so either may be the nearer.", "The real crystal may be a metal, without these band edges.", "The magnetic cell is twice as large as the crystal's primitive cell. That folds the bands, so the next band can be the same one, brought from another wavevector.", "The remaining notes are on the crystal's structure and ground state.", "Without a U, the gap in r²SCAN of a compound with moments on an open d shell can be several times too narrow."], "on_the_method": {"known_error": "We have no test on magnets or on bands as narrow as its electrons' and holes', whose masses depend strongly on the functional, and whose real carriers often hop as small polarons."}}, "run_times": {"this_property": ["r²SCAN single point with band energies, 5 runs (38 atoms, 90 k-points, spin-polarised): from 30 s (bands at 20 k-points) to 1.9 min (bands at 320 k-points) on 16 vCPUs, summing to 6.3 min.", "BoltzTraP2, band interpolation and Boltzmann transport (38 atoms, 8 bands, 317 irreducible k-points): 6 s on 4 vCPUs (AMD EPYC).", "Together these used 1.7 vCPU-hours."]}}